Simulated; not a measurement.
{"series": "The resistivity of foreign atoms on the Al site of CoAl", "what_changes": "the foreign element", "about": "These values are gathered from the members' own records, and the series may have further members that aren't given here. A pair of members is compared in the methods that have both. The methods disagree on it if two put it in opposite orders, each by more than any stated margin, and it's otherwise too close to tell if one is within that margin. Signs are counted likewise. A percentage is null where the mean size is within the margin. Agreement between methods doesn't show that they're right.", "quantities": [{"quantity": "the added resistivity in the dilute limit, in µΩ·cm per at.%, as a mean over directions", "methods_and_checks": ["The cold residual resistivity of a lone relaxed defect, by plane-wave PAW DFT, with no spin–orbit coupling. This method passed its lab check on elemental metals. The main method differed from the measured residual resistivities of 67 solutes and vacancies, in 12 elemental metals, by 30% on average, where our limit for passing is 35%. The 6 vacancies were off by a factor of 1.6 on average (5 too high), and the 12 solutes in cobalt by a factor of 1.6 on average (11 too low). The worst was a magnetic solute, too low by a factor of 4.9 in r²SCAN, but within a quarter in three other functionals. The main method differed from 6 less certain values, among them Ru's only two, by a factor of 2.3 on average. We found no measurement for Rh, Ir or a compound."], "members": [{"member": "C bound to a vacancy on the Al site"}, {"member": "O bound to a vacancy on the Al site"}, {"member": "F bound to a vacancy on the Al site"}, {"member": "Mg"}, {"member": "Si"}, {"member": "Cl"}, {"member": "Ti"}, {"member": "Ni"}, {"member": "Cu"}, {"member": "Ru"}, {"member": "W"}]}]}